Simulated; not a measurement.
{"formula": "ScRhZn", "space_group": "Cmcm", "property": "electric field gradients and quadrupole couplings", "method": {"name": "r²SCAN", "program": "dft", "known_error": "In our tests on 74 crystals, 83 quadrupole couplings of various elements lay typically 10% from the measured ones, and within 25% four times in five, though small ones can be far off."}, "notes": ["The gradients are for atoms at rest. Vzz is the tensor's principal value of largest size. A coupling is the size of eQVzz/h, for the isotope's tabulated quadrupole moment Q (Stone, IAEA, INDC(NDS)-0833, 2021)."], "caution": "Some of these results are doubtful; see the notes after them.", "values": {"sites": {"Sc": {"Vzz_1e21_V_per_m2": 2.78, "asymmetry": 0.15, "Vzz_axis": "along a", "isotope": "45Sc", "quadrupole_coupling_size_MHz": 14.8, "highest_NQR_line_MHz": 3.16}, "Rh": {"Vzz_1e21_V_per_m2": 6.68, "asymmetry": 0.6}, "Zn": {"Vzz_1e21_V_per_m2": 8.53, "asymmetry": 0.25, "isotope": "67Zn", "quadrupole_coupling_size_MHz": 25.2, "highest_NQR_line_MHz": 7.46}}}, "structure": {"cell": {"a": 4.133, "b": 9.072, "c": 5.287}, "sites": [["Sc", "4c", 0, 0.2902, 0.25], ["Rh", "4c", 0, 0.592, 0.25], ["Zn", "4a", 0, 0, 0]], "relaxed_in": "r²SCAN", "starting_structure": "a calculated one, made by putting other elements into a structure from the Materials Project or the Crystallography Open Database and relaxing it with the learned potential PET-OMat"}, "ground_state": {"method": "r²SCAN", "program": "dft", "energy_above_hull_meV_per_atom": 53, "magnetic_order": "none"}, "notes_on_the_results": {"notes": ["At Rh and Zn, a coarser mesh of k-points may change the gradient by up to a quarter, or by 0.04 × 10²¹ V/m² where it is small."]}, "run_times": {"this_property": ["r²SCAN single point with electric field gradients (6 atoms, 3,840 k-points): 18 s on 16 vCPUs (AMD EPYC).", "r²SCAN single point with electric field gradients (6 atoms, 1,764 k-points): 23 s on 4 vCPUs (AMD EPYC).", "Together these used 6.3 vCPU-minutes."]}}